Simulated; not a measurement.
{"material": "amorphous Si₅₈La₄₂ oxide", "family": "optical oxide films and glasses", "design": {"base": "La", "second": "Si", "second_percent": 58, "third": null, "third_percent": 0, "fourth": null, "fourth_percent": 0}, "nominal_atomic_percent": {"La": 15.05, "O": 64.16, "Si": 20.79}, "method": "One cell of this glass, which learned potentials quenched from the melt and DFT then relaxed. One cell's values scatter about the glass's. Springs kept the hot anions from pairing. So fast a quench leaves more disorder than a real glass has, and the composition may really crystallise or unmix. VASP then calculated the cells in r²SCAN+rVV10 at one k-point, without spin. A cell counts as relaxed if no force is over 0.15 eV/Å. A learned potential proposes how the ions follow a strain or a field, and directions in which it slides are pinned. That can leave one cell's modulus a fifth too high. The moduli are Voigt's averages, an upper bound. Neighbours are counted within 1.32 times the cation's usual distance to its three nearest anions, and their means are over the cations. The mean bond length averages each kind of bond's median. The formation energy is from the elements' crystals and molecules, whose runs had their own cutoff and k-meshes, with no correction. The electrons' responses are plain r²SCAN's. The spectrum is of independent electrons on a finer mesh, with the empty bands raised by HSE06's shift. Tauc's line is fitted where α is 30,000 to 200,000 per cm, and no gap is given where it ends well below the cells' lowest transitions. The index is at 633 nm, from ε∞ in a finite field, with that spectrum's dispersion.", "check_against_measurements": {"summary": "Against measurements on dense films and bulk glasses of oxides and oxynitrides, this method's mean error, and its root-mean-square error in a change, were: density 1% low and 5% (45 cases); Young's modulus 18% low and 21% (29 cases); index 1% high and 3% (34 cases); dielectric constant κ 3% low and 37% (76 cases); Tauc gap 13% low and 23% (31 cases, and 1 with no value). Over amorphous materials of all sorts, they were 1% high and 2% for 50 bond lengths, and 1% high and 13% for 53 coordination numbers. No formation energy or thermal conductivity was compared.", "properties": {"density": {"bar": "met", "least_change_taken_as_resolved": "12%"}, "Young's modulus": {"bar": "missed, with an error in a change of 21% (23% among films), against a bar of 11% and 64% for predicting no change", "least_change_taken_as_resolved": "26%"}, "refractive index": {"bar": "missed, with an error in a change of 4.1% among films, against a bar of 3.5% and 19% for predicting no change", "least_change_taken_as_resolved": "7%"}, "dielectric constant κ": {"bar": "missed, with an error in a change of 37% (45% among films), against a bar of 15% and 90% for predicting no change", "least_change_taken_as_resolved": "57%"}, "Tauc gap": {"bar": "missed, with an error in a change of 23%, against a bar of 9% and 39% for predicting no change", "least_change_taken_as_resolved": "26%"}, "mean bond length": {"bar": "missed, with an error in a change of 2.7% among films, against a bar of 2% and 22% for predicting no change", "least_change_taken_as_resolved": "4%"}, "mean coordination number": {"bar": "missed, with an error in a change of 13% (15% among films), against a bar of 10% and 69% for predicting no change", "least_change_taken_as_resolved": "17%"}}}, "atoms_in_the_cell": {"La": 16, "O": 66, "Si": 21}, "density_g_per_cm3": 4.334, "youngs_modulus_gpa": 76.317, "mean_coordination": 5.405, "mean_bond_length_angstrom": 2.142, "formation_energy_ev_per_atom": -3.371, "static_dielectric_constant": 11.08, "refractive_index": 1.766, "tauc_gap_ev": 6.53, "bulk_modulus_gpa": 65.218, "shear_modulus_gpa": 29.241, "electronic_dielectric_constant": 3.062, "hse06_gap_between_levels_at_gamma_ev": 5.728, "failures": [], "structure_from_the_learned_potential": {"cubic_cell_side_angstrom": 11.408, "positions_angstrom": {"La": [[5.95, 6.563, 7.737], [0.862, 1.688, 7.023], [3.84, 8.244, 4.954], [8.465, 3.241, 7.047], [9.257, 8.576, 6.663], [6.201, 6.604, 1.977], [1.666, 1.672, 3.29], [6.941, 11.241, 6.357], [8.604, 9.083, 11.265], [5.484, 1.112, 0.061], [1.937, 9.486, 1.524], [2.679, 4.866, 5.374], [0.581, 9.921, 8.867], [2.889, 4.059, 10.56], [7.202, 2.641, 3.431], [10.5, 7.074, 2.544]], "O": [[1.434, 7.157, 1.812], [2.849, 6.422, 10.482], [2.276, 7.912, 8.346], [6.218, 9.381, 7.867], [1.618, 3.322, 8.637], [7.282, 8.978, 2.23], [1.78, 9.311, 4.07], [1.15, 5.546, 7.443], [9.422, 10.824, 6.107], [8.205, 0.978, 7.87], [4.535, 10.812, 9.477], [11.366, 0.893, 4.937], [2.253, 9.116, 10.576], [3.776, 0.602, 4.687], [8.757, 1.076, 10.25], [5.369, 10.15, 3.9], [11.12, 7.727, 7.944], [8.701, 1.617, 5.056], [0.684, 3.396, 5.132], [0.33, 5.149, 9.896], [6.601, 5.17, 10.808], [9.345, 10.105, 9.064], [10.463, 3.453, 3.007], [0.502, 0.088, 2.049], [3.393, 11.251, 2.259], [8.066, 6.871, 0.596], [6.54, 9.876, 10.595], [10.834, 0.691, 8.594], [4.558, 0.725, 7.301], [5.873, 1.895, 5.504], [10.698, 8.37, 4.743], [8.339, 6.133, 3.446], [3.196, 6.394, 3.731], [0.648, 9.885, 6.52], [7.662, 1.821, 1.156], [5.907, 7.669, 4.023], [5.701, 4.322, 2.571], [2.211, 0.125, 8.278], [9.213, 5.253, 10.229], [3.516, 5.269, 1.467], [4.151, 2.871, 0.925], [4.194, 6.477, 6.346], [9.577, 11.16, 3.434], [3.919, 7.909, 1.799], [9.698, 4.712, 5.242], [5.649, 1.064, 2.699], [7.233, 4.321, 5.181], [9.519, 11.348, 0.877], [7.079, 4.516, 8.329], [8.038, 6.594, 6.182], [10.621, 3.676, 7.787], [4.68, 4.654, 9.148], [3.333, 3.428, 3.456], [10.147, 2.531, 0.567], [3.149, 2.622, 6.17], [0.369, 5.608, 3.871], [10.599, 7.385, 11.126], [1.519, 7.535, 5.906], [10.662, 9.278, 1.743], [6.317, 2.607, 10.066], [4.615, 8.183, 9.53], [1.175, 3.113, 1.416], [3.702, 1.747, 9.811], [7.667, 7.31, 9.46], [7.573, 9.429, 4.993], [10.789, 5.068, 0.924]], "Si": [[4.577, 0.069, 3.319], [6.691, 9.071, 3.709], [4.339, 1.603, 5.911], [0.46, 4.411, 8.448], [8.244, 5.559, 4.946], [0.736, 8.908, 5.235], [5.566, 9.54, 9.357], [3.684, 0.582, 8.728], [11.011, 4.302, 4.349], [2.924, 6.662, 2.147], [3.007, 7.851, 9.866], [10.452, 10.831, 2.125], [1.128, 7.169, 7.456], [4.183, 3.897, 2.172], [7.887, 6.143, 10.546], [11.052, 3.531, 1.451], [6.125, 4.101, 9.599], [10.605, 5.822, 10.855], [8.991, 1.428, 0.384], [9.826, 0.418, 4.911], [9.286, 0.335, 8.902]]}}, "structure_relaxed_by_dft": {"cubic_cell_side_angstrom": 11.402, "positions_angstrom": {"La": [[5.935, 6.558, 7.729], [0.87, 1.669, 7.018], [3.83, 8.237, 4.919], [8.447, 3.231, 7.042], [9.258, 8.575, 6.678], [6.19, 6.591, 1.982], [1.673, 1.682, 3.278], [6.928, 11.228, 6.362], [8.597, 9.076, 11.269], [5.488, 1.107, 0.066], [1.941, 9.481, 1.523], [2.674, 4.863, 5.374], [0.58, 9.9, 8.859], [2.881, 4.045, 10.554], [7.209, 2.646, 3.431], [10.491, 7.073, 2.56]], "O": [[1.427, 7.155, 1.809], [2.843, 6.415, 10.505], [2.273, 7.885, 8.349], [6.206, 9.375, 7.853], [1.611, 3.306, 8.637], [7.308, 8.979, 2.234], [1.777, 9.31, 4.057], [1.145, 5.527, 7.427], [9.417, 10.821, 6.117], [8.195, 0.967, 7.863], [4.534, 10.799, 9.481], [11.374, 0.882, 4.927], [2.243, 9.115, 10.566], [3.774, 0.61, 4.677], [8.756, 1.089, 10.236], [5.381, 10.149, 3.92], [11.112, 7.712, 7.932], [8.717, 1.63, 5.061], [0.684, 3.386, 5.134], [0.326, 5.151, 9.882], [6.589, 5.148, 10.805], [9.348, 10.096, 9.071], [10.446, 3.463, 3.005], [0.507, 0.095, 2.038], [3.414, 11.23, 2.246], [8.045, 6.867, 0.595], [6.542, 9.87, 10.593], [10.838, 0.686, 8.584], [4.554, 0.719, 7.302], [5.883, 1.887, 5.506], [10.688, 8.361, 4.742], [8.335, 6.105, 3.436], [3.185, 6.379, 3.725], [0.645, 9.882, 6.516], [7.669, 1.855, 1.153], [5.916, 7.667, 4.02], [5.715, 4.312, 2.557], [2.212, 0.119, 8.285], [9.199, 5.255, 10.223], [3.535, 5.273, 1.464], [4.143, 2.864, 0.923], [4.182, 6.496, 6.337], [9.573, 11.157, 3.433], [3.913, 7.917, 1.82], [9.684, 4.702, 5.257], [5.663, 1.063, 2.698], [7.213, 4.325, 5.194], [9.514, 11.354, 0.873], [7.077, 4.524, 8.324], [8.026, 6.616, 6.168], [10.605, 3.66, 7.776], [4.67, 4.642, 9.135], [3.346, 3.428, 3.46], [10.161, 2.545, 0.546], [3.153, 2.625, 6.173], [0.362, 5.612, 3.883], [10.576, 7.408, 11.085], [1.522, 7.532, 5.899], [10.652, 9.276, 1.743], [6.325, 2.587, 10.036], [4.611, 8.174, 9.535], [1.182, 3.145, 1.429], [3.705, 1.744, 9.825], [7.631, 7.303, 9.453], [7.577, 9.429, 5.005], [10.775, 5.089, 0.921]], "Si": [[4.588, 0.067, 3.32], [6.705, 9.07, 3.712], [4.344, 1.602, 5.91], [0.453, 4.396, 8.44], [8.235, 5.559, 4.95], [0.736, 8.903, 5.229], [5.566, 9.53, 9.354], [3.687, 0.579, 8.736], [11.0, 4.299, 4.359], [2.918, 6.657, 2.139], [3.001, 7.839, 9.868], [10.444, 10.831, 2.118], [1.129, 7.153, 7.447], [4.191, 3.894, 2.167], [7.866, 6.135, 10.538], [11.044, 3.551, 1.449], [6.117, 4.085, 9.585], [10.596, 5.836, 10.837], [8.994, 1.446, 0.374], [9.828, 0.414, 4.914], [9.287, 0.335, 8.895]]}}, "run_times": ["melt and quench on the learned potential PET-MAD-S 1.6 (with VASP's single points, to correct its pressure), 6 runs (98 to 103 atoms): 3,628 to 8,494 s each on 4 vCPUs (AMD EPYC, Intel Xeon).", "r²SCAN+rVV10 relaxation in VASP, 6 runs (98 to 103 atoms): 491 to 2,047 s each on 16 vCPUs (AMD EPYC, Intel Xeon).", "r²SCAN response to a field in VASP, 4 runs (98 to 103 atoms): 1,846 to 2,740 s each on 16 vCPUs (AMD EPYC).", "r²SCAN response to a field in VASP (again, by damped steps, as the Born charges had missed their sum rule), 2 runs (103 atoms): 3,635 to 4,974 s each on 16 vCPUs (AMD EPYC).", "r²SCAN+rVV10 force constants in VASP, 4 runs (98 to 103 atoms): 708 to 1,184 s each on 16 vCPUs (AMD EPYC).", "r²SCAN+rVV10 elastic constants in VASP, 6 runs (98 to 103 atoms): 989 to 3,059 s each on 16 vCPUs (AMD EPYC, Intel Xeon).", "HSE06 levels in VASP, 4 runs (98 to 103 atoms): 315 to 421 s each on 16 vCPUs (AMD EPYC).", "r²SCAN optical spectrum in VASP, 4 runs (98 to 103 atoms): 647 to 1,356 s each on 16 vCPUs (AMD EPYC)."]}